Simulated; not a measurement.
{"formula": "FeNi6Pd", "space_group": "P4/mmm", "property": "plasma frequency and Fermi velocity", "method": {"name": "r²SCAN", "program": "The DFT code and BoltzTraP2 26.3.1", "known_error": "In our tests on 28 metals, its plasma frequencies missed the measured ones by 13% in the median and were mostly too high, most of all in the magnets Fe and FeSn, at 1.7 and 2.6 times the measured."}, "notes": ["BoltzTraP2 interpolated the bands from 1330 irreducible k-points. The sums over the Fermi surface are at 300 K, without spin–orbit coupling. The plasma frequency is Drude's, unscreened. All electrons are taken to have one mean free path λ, which isn't calculated. Correlations that make electrons heavier are left out.", "These are the figures of the magnetic order that is given, and can change much with that order.", "The remaining notes are on the crystal's structure and ground state.", "r²SCAN puts the magnetic metals Cr, Fe and Co too low in energy beside many of their compounds, so one that has been made can seem unstable, most of all where that element is among its competing phases.", "r²SCAN can give a metal moments that are too large, or that the real one lacks, and can choose the wrong order."], "structure": {"cell": {"a": 3.566, "c": 7.092}, "sites": [["Fe", "1a", 0, 0, 0], ["Ni", "1c", 0.5, 0.5, 0], ["Ni", "1d", 0.5, 0.5, 0.5], ["Ni", "4i", 0, 0.5, 0.2398], ["Pd", "1b", 0, 0, 0.5]], "relaxed_in": "r²SCAN", "starting_structure": "a calculated one from the Alexandria database"}, "values": {"plasma_frequency_eV": 6.01, "rms_fermi_velocity_1e5_m_per_s": 4.43, "resistivity_times_mean_free_path_1e-16_ohm_m2": 8.12, "lowest_plasma_frequency_eV": 5.74, "highest_plasma_frequency_eV": 6.14, "resistivity_times_mean_free_path_along_best_axis_1e-16_ohm_m2": 7.6, "resistivity_times_mean_free_path_along_worst_axis_1e-16_ohm_m2": 9.44, "spin_polarisation_of_current_percent": 58}, "ground_state": {"method": "r²SCAN", "program": "dft", "energy_above_hull_meV_per_atom": 36, "magnetic_order": "ferromagnetic"}, "notes_on_the_results": {"notes": ["The plasma frequency is 6.14 eV in the ab plane and 5.74 along c, with a root mean square of 6.01.", "The resistivity times λ is 7.60 × 10⁻¹⁶ Ω m² in the ab plane and 9.44 along c, with a harmonic mean of 8.12.", "The mean plasma frequency is 5.33 eV for the majority spin and 2.77 eV for the minority spin, which add in squares. In these sums the two spins have 0.14 and 0.65 states per eV and atom, with root-mean-square velocities of 9.33 and 2.25 × 10⁵ m/s. With one relaxation time, the current's spin polarisation is 58%, in favour of the majority spin."]}, "run_times": {"this_property": ["r²SCAN single point with band energies, 10 runs (8 atoms, 968 k-points, spin-polarised): from 14 s (bands at 216 k-points) to 25 s (bands at 320 k-points) on 16 vCPUs (AMD EPYC), summing to 3.3 min.", "BoltzTraP2, band interpolation and Boltzmann transport, 4 runs (8 atoms): from 43 s (16 bands, 90 irreducible k-points) to 77 s (18 bands, 1,330 irreducible k-points) on 4 vCPUs (AMD EPYC), summing to 4.0 min.", "Together these used 68 vCPU-minutes."]}}